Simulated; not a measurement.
{"fragment": "CHCHCCH", "formula": "C4H3", "face": "Ir(100)", "about": "Part of a network of reactions for the thermal atomic layer deposition of Ir on itself. The slab was cut from the crystal at rev-vdW-DF2's lattice (a = 3.859 Å), and is 7.7 Å thick, with its lowest 60% of atoms held. In rev-vdW-DF2 its surface energy is 22% above that of the lowest face that was tried, (111). In rev-vdW-DF2's tests of this slab with Cl, CO and an adatom, a finer k-mesh than the energies' moved an energy of adsorption by up to 0.009 eV (0.5%), a wider cell (where the site was the same) by 0.02 eV (0.9%), and more held layers by 0.06 eV (3.3%), where the percentages are of those energies' mean size. This face is as it was cut. A real clean Ir(100) takes on a denser, nearly hexagonal top layer, which many adsorbates undo, and which wasn't calculated.", "method": "Plane-wave PAW DFT. rev-vdW-DF2 made the structures and vibrations, from starts that learned potentials proposed, and r²SCAN+rVV10, optB88-vdW and RPBE are single points on those structures. optB88-vdW is close kin to rev-vdW-DF2, so their agreement shows little, and RPBE has no dispersion, so it binds large fragments too weakly. A star marks what is adsorbed. Each fragment is alone in its cell on a clean face, where a film that grows is crowded and rough. Energies are electronic, with no zero-point energy unless they say so. The slab is Ir80, with its lowest 48 atoms held, in a cell of 1.19 nm² by 22.5 Å, with a dipole correction. Its k-mesh is 2×2 shifted for structures and 3×3 shifted for energies, which are extrapolated from a Gaussian smearing of 0.2 eV. Each energy had a search for lower electronic states. rev-vdW-DF2's also tested for a magnet, and the other methods have spin only where it found one. Free molecules and solids were relaxed in rev-vdW-DF2 too, in cells and meshes of their own, and each method has one cutoff for them and the slab. Atoms count as bonded within 1.22 times the sum of their covalent radii plus 0.1 Å, and hollows of different stacking aren't told apart. Wavenumbers are with the slab held still, so by the reduced mass the stretch of a bond to one of its atoms is too low, by up to about half where that atom is much the lighter.", "search": "The learned potential PET-MAD relaxed 112 starts, which were made by docking it at random sites. It then tried 64 changes to the lowest. Another learned potential relaxed 144 more starts. DFT relaxed 2 of the proposed structures.", "known_errors": ["Against 9 binding energies of H, O and small molecules on Ru, Rh and Ir, derived from measurements, the mean absolute error was 0.33 eV (29% of the mean size) in rev-vdW-DF2, 0.49 (43%) in r²SCAN+rVV10, 0.33 (29%) in optB88-vdW and 0.29 (25%) in RPBE. In rev-vdW-DF2, all of them were too strong. RPBE's error is mostly that of NH₃ and two alkanes, which it binds too weakly or not at all. In rev-vdW-DF2, 7 differences between them of over 0.2 eV (0.61 on average) were 25% off, and 100% had the right sign. So rev-vdW-DF2 missed our pass mark (0.2 eV and 25%, with differences under 50% off and 85% right in sign). Trends between faces are barely tested. No measured case had a halogen, a precursor or a large ligand, or was on Mo or a compound.", "A random 75 early fragments were searched again, about three times as hard and from another seed. In rev-vdW-DF2 that found a state over 0.1 eV lower (3% of a mean formation energy) in 6 of them, by at most 0.8 eV. The larger ones among them had had about 50 to 65 starts on PET-MAD, where later ones have 112."], "first_starts_that_became_something_else_on_PET-MAD": {"CHCCHC* + H*": 5, "CHCCCH* + H*": 4, "cyclo[CCHCHCH]*": 4, "CHCHCC* + H*": 3}, "formation_energy_eV": {"reaction": "4 CH4(g) → CHCHCCH* + 6.5 H2(g)", "rev-vdW-DF2": 2.7, "r²SCAN+rVV10": 2.99, "optB88-vdW": 2.87, "RPBE": 4.22, "range": "1.52 eV, 48% of their mean size (0.29 eV without RPBE)", "signs": "agree"}, "in_rev-vdW-DF2": {"bonded": "C to 2 Ir (×3); C to 1 Ir", "bonds_to_the_slab_Å": {"C1–Ir(s)": [2.13, 2.14], "C3–Ir(s)": [2.01, 2.13], "C4–Ir(s)": [2.27], "C6–Ir(s)": [2.12, 2.12]}, "own_bonds_Å": {"C1–H2": 1.1, "C1–C3": 1.46, "C3–C4": 1.44, "C4–H5": 1.1, "C4–C6": 1.49, "C6–H7": 1.1}, "bader_charge_e": -0.55, "bader_charges_e": {"C1": -0.22, "H2": 0.08, "C3": -0.24, "C4": -0.05, "H5": 0.06, "C6": -0.24, "H7": 0.06}, "work_function_eV": {"clean": 5.81, "with_it": 5.23}, "d_band_centre_of_the_bonded_atoms_when_clean_eV": -2.02, "largest_move_of_a_slab_atom_Å": 0.14, "wavenumbers_cm-1": "223 286 337 375 466 473 516 574 597 730 741 854 931 1027 1065 1150 1205 1343 2972 2980 3007", "poses_and_their_eV_above_it_on_the_structures_mesh": [["C to 2 Ir (×3); C to 1 Ir", 0.0], ["C to 2 Ir (×3); C to 1 Ir", 0.28]], "structure_Å": "C1 0.00 0.00 1.53; H2 -0.04 -0.47 2.52; C3 0.10 1.45 1.41; C4 -0.50 2.62 1.98; H5 -1.16 2.52 2.86; C6 -0.09 4.00 1.61; H7 -0.13 4.72 2.45; Ir(s) -1.35 -0.82 0.09; Ir(s) 1.33 -0.84 0.08; Ir(s) -1.49 1.90 0.06; Ir(s) 1.46 1.84 -0.01; Ir(s) -1.38 4.61 0.05; Ir(s) 1.30 4.54 0.12"}, "run_times": ["a search for a fragment's poses with the learned potential PET-MAD (87 atoms): 929 s on 16 vCPUs (Intel Xeon).", "relaxations with a learned potential, and not DFT (87 atoms): 13 s on one shared H100.", "rev-vdW-DF2 relaxation of a slab, 3 runs (80 to 87 atoms): 58 to 160 s each on 16 vCPUs (AMD EPYC, Intel Xeon).", "rev-vdW-DF2 single point on a slab, with a search for lower electronic states, 3 runs (80 to 87 atoms): 42 to 728 s each on 16 vCPUs (AMD EPYC, Intel Xeon).", "r²SCAN+rVV10 single point on a slab, with a search for lower electronic states, 2 runs (80 to 87 atoms): 184 to 238 s each on 16 vCPUs (AMD EPYC).", "optB88-vdW single point on a slab, with a search for lower electronic states, 2 runs (80 to 87 atoms): 99 to 116 s each on 16 vCPUs (Intel Xeon).", "RPBE single point on a slab, with a search for lower electronic states, 2 runs (80 to 87 atoms): 84 to 97 s each on 16 vCPUs (Intel Xeon).", "rev-vdW-DF2 force constants of an adsorbate by finite differences in the DFT code, 2 runs (87 atoms): 511 to 706 s each on 16 vCPUs (AMD EPYC, Intel Xeon)."]}